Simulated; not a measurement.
{"formula": "BaSrPtO3", "space_group": "C2/m", "property": "band gap under pressure", "method": {"name": "r²SCAN, from cells of slightly less and more volume with the shape and atoms relaxed, at 0 K", "program": "dft", "known_error": "In our tests of r²SCAN on nine mostly stiff crystals without moments, the gap's dE/d ln V was on average 1.0 eV from the measured one and its dE/dP 7 meV per GPa, though a soft crystal's error per GPa can be many times that."}, "notes": ["The slopes leave out spin–orbit coupling, which can change them."], "caution": "Some of these results are doubtful; see the notes after them.", "structure": {"cell": {"a": 13.577, "b": 4.006, "c": 7.556, "beta": 106.12}, "sites": [["Ba", "4i", 0.1444, 0, 0.0743], ["Sr", "4i", 0.148, 0, 0.5717], ["Pt", "4i", 0.4995, 0, 0.7456], ["O", "4i", 0.0007, 0, 0.712], ["O", "4i", 0.3406, 0, 0.6602], ["O", "4i", 0.3425, 0, 0.1814]], "relaxed_in": "r²SCAN", "starting_structure": "a calculated one from the Alexandria database"}, "values": {"gap_slope_with_pressure_meV_per_GPa": 5.9, "gap_slope_with_log_volume_eV": -0.59, "least_direct_gap_slope_with_log_volume_eV": 0.96, "hydrostatic_bulk_modulus_GPa": 100}, "ground_state": {"method": "r²SCAN", "program": "dft", "energy_above_hull_meV_per_atom": 6, "band_gap_eV": 0.88, "band_gap_with_spin_orbit_eV": 0.9, "magnetic_order": "none"}, "notes_on_the_results": {"notes": ["With 2% less and more volume (steps of 0.02 in ln V), and the shape and atoms relaxed, the pressure changes by +2.10 and −1.92 GPa, which is a bulk modulus of 100 GPa. Each 1% of volume changes a by 0.27%, b by 0.19% and c by 0.56%, and the angles too.", "The r²SCAN gap changes by +12 meV when squeezed and by −12 meV when stretched, so dE/d ln V is −0.59 eV and dE/dP is 5.9 meV per GPa.", "The least direct gap changes by −20 meV when squeezed and by +18 meV when stretched, so its dE/d ln V is 0.96 eV and its dE/dP is −9.5 meV per GPa.", "A slope of under 1 eV in the volume is within the method's error, so even its sign is unsure.", "The remaining notes are on the crystal's structure and ground state.", "In our tests on compounds of Rh, Ir, Pd, Pt or Au with oxygen or a halogen, so narrow a gap in r²SCAN was typically 45 to 65% narrower than HSE06's, which may itself be too wide."]}, "run_times": {"this_property": ["r²SCAN relaxation in a fixed cell, 7 runs (12 atoms, 200 k-points): from 12 s (2 steps) to 24 s (5 steps) on 16 vCPUs (AMD EPYC), summing to 2.0 min.", "r²SCAN single point with band energies, 3 runs (12 atoms, 120 k-points, bands at 57 k-points): 8 s each on 16 vCPUs (AMD EPYC), summing to 24 s.", "Together these used 39 vCPU-minutes."]}}